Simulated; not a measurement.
{"formula": "SnTeO4", "space_group": "Pnc2", "property": "electric field gradients and quadrupole couplings", "method": {"name": "r²SCAN", "program": "dft", "known_error": "In our tests on 74 crystals, 83 quadrupole couplings of various elements lay typically 10% from the measured ones, and within 25% four times in five, though small ones can be far off."}, "notes": ["The gradients are for atoms at rest. Vzz is the tensor's principal value of largest size. A coupling is the size of eQVzz/h, for the isotope's tabulated quadrupole moment Q (Stone, IAEA, INDC(NDS)-0833, 2021). A site's number counts its element's sites in the structure's order.", "Spin–orbit coupling is left out, which can move the gradients at and beside Sn and Te. In our tests it moved some heavy elements' by next to nothing, and Bi's in Bi₂Se₃ by over half.", "The remaining notes are on the crystal's structure and ground state.", "The gap in r²SCAN is typically 20 to 30% too narrow, by our tests."], "caution": "Some of these results are doubtful; see the notes after them.", "structure": {"cell": {"a": 5.33, "b": 5.251, "c": 5.706}, "sites": [["Sn", "2a", 0, 0, 0], ["Te", "2b", 0.5, 0, 0.3331], ["O", "4c", 0.165, 0.2403, 0.2724], ["O", "4c", 0.3206, 0.6827, 0.5883]], "relaxed_in": "r²SCAN", "starting_structure": "a calculated one from the Alexandria database"}, "values": {"sites": {"Sn": {"Vzz_1e21_V_per_m2": -5.84, "asymmetry": 0.72}, "Te": {"Vzz_1e21_V_per_m2": -33.4, "asymmetry": 0.28}, "O1": {"Vzz_1e21_V_per_m2": -9.74, "asymmetry": 0.66, "Vzz_axis": "at 82° to its shortest bond (to Sn)", "isotope": "17O", "quadrupole_coupling_size_MHz": 6.03, "highest_NQR_line_MHz": 1.69}, "O2": {"Vzz_1e21_V_per_m2": 9.55, "asymmetry": 0.97, "Vzz_axis": "at 20° to its shortest bond (to Te)", "isotope": "17O", "quadrupole_coupling_size_MHz": 5.91, "highest_NQR_line_MHz": 1.57}}}, "ground_state": {"method": "r²SCAN", "program": "dft", "energy_above_hull_meV_per_atom": 119, "magnetic_order": "none"}, "notes_on_the_results": {"notes": ["By Löwdin's projections, O1's p orbital along the axis of Vzz holds 1.87 electrons, and the two across it 1.59 each on average; O2's p orbital along the axis of Vzz holds 1.51 electrons, and the two across it 1.77 each on average. These counts move charge from anions to cations, so they compare only between sites with like neighbours, and to about 0.03 electron. In our tests such counts followed large changes of a gradient, but not always those of about 10%.", "Where the asymmetry is near 1, Vzz's sign and axis say little."]}, "run_times": {"this_property": ["r²SCAN single point with electric field gradients (12 atoms, 250 k-points): 19 s on 4 vCPUs (AMD EPYC).", "r²SCAN single point (12 atoms, 250 k-points): 23 s on 4 vCPUs (AMD EPYC).", "Together these used 2.8 vCPU-minutes."]}}